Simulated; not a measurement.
{"formula": "Ba2IrS", "space_group": "P2_1/m", "property": "optical response and colour of a metal", "method": {"name": "r²SCAN+rVV10", "program": "dft", "known_error": "In our tests on 21 metals, its reflectance near 633 nm missed the measured one by 4 percentage points in the median, but by 19 to 28 in copper, TiN and AuAl₂, and in an earlier test by 38 in VN."}, "notes": ["The spectrum is that of independent particles, without local fields or spin–orbit coupling. The free electrons' damping isn't calculated, but taken as 0.1 eV. The transitions between bands are smeared by 0.1 eV, and their lifetimes, which would smooth peaks and dips, are left out.", "A reflectance is a flat surface's at normal incidence, and the colour is that of its mirror reflection in daylight. They and ε are means over polarisations. The film is free-standing and has that mean ε, and the sunlight is AM1.5G. The sphere is far smaller than the wavelength, and a value for a range is a mean over photon energy.", "The lowest plasmon is taken as the first energy at which ε₁ rises through zero with an ε₂ under 2, or under 5 if that zero is sharp. The strongest peak of energy loss can lie far higher. Over 8 eV ε₁ often grazes zero, so the plasmon can be many eV wide, and another zero could have counted. Its energy hasn't been tested against measurement."], "structure": {"cell": {"a": 6.138, "b": 4.611, "c": 9.06, "beta": 104.89}, "sites": [["Ba", "2e", 0.1463, 0.25, 0.1692], ["Ba", "2e", 0.3069, 0.25, 0.6595], ["Ir", "2e", 0.5603, 0.25, 0.0209], ["S", "2e", 0.7819, 0.25, 0.5901]], "relaxed_in": "r²SCAN+rVV10", "starting_structure": "a calculated one from the Open Quantum Materials Database"}, "values": {"unscreened_plasma_energy_of_free_electrons_eV": 1.68, "least_unscreened_plasma_energy_over_polarisations_eV": 0.45, "polarisation_of_plasmon_and_onset": "in the direction in which the crystal conducts best", "lowest_plasmon_eV": 11.27, "interband_onset_eV": null, "reflectance_percent": {"450 nm": 32, "550 nm": 32, "633 nm": 33, "650 nm": 33}, "permittivity_at_633_nm": {"ε1": 8.7, "ε2": 7.7}, "interband_ε2": {"0.5 eV": 27, "0.75 eV": 7.6, "1 eV": 3.8, "1.25 eV": 2.7, "1.5 eV": 3.1, "2 eV": 7.8, "3 eV": 5.9, "5 eV": 5.6}, "colour_CIELAB": {"L*": 64, "a*": 1, "b*": 1, "C*": 1}, "sunlight_absorbed_by_an_opaque_piece_percent": 68, "daylight_through_a_10_nm_film_percent": 48, "width_of_hyperbolic_range_eV": 0.45, "absorption_of_a_small_sphere_in_water_um2_per_um3": {"400 to 700 nm": 13, "700 to 1350 nm": 6.0}, "mean_interband_ε2_from_800_to_2500_nm": 6.7}, "ground_state": {"method": "r²SCAN+rVV10", "program": "dft", "energy_above_hull_meV_per_atom": 99, "magnetic_order": "none"}, "notes_on_the_results": {"notes": ["The free electrons' plasma energy is 1.68 eV (2.7 along b, 0.9 along a and 0.4 perpendicular to the ab plane). The plasmon is given for light polarised in the direction in which the crystal conducts best. That polarisation's ε₁ first rises through zero at 1.21 eV, but with an ε₂ of 5.2 that is too damped to count as a plasmon. The lowest zero that is sharp, or has little loss, is the plasmon at 11.27 eV.", "Up to 8 eV, the mean ε₂ of the transitions between bands has local peaks of 7.8 at 2.4 eV and 8.3 at 4.0 eV. For light polarised in the direction in which the crystal conducts best, the ε₂ of the transitions between bands is already over 1 at 0.3 eV, the lowest energy that is looked at, so no onset is given. A clear window, in which it stays under 1 just above the plasmon, is looked for only where the plasmon lies under 5 eV.", "At 633 nm, by axis, ε is 7.2 + 12i along b, 9.0 + 5.3i at 25° from a and 9.9 + 5.4i at 39° from c. Depending on the polarisation, the reflectance runs from 28 to 40%, a contrast of 12 points.", "Between 0.5 and 5 eV, a small sphere of it in water absorbs with its most prominent peak at 1.10 eV, where its cross-section for each volume is 10 μm² per μm³ and ε is −3.6 + 5.0i for the polarisation that absorbs most. By 5 eV that cross-section has risen further, to 57. The sphere's plasmon needs ε₁ near −3.5 and a small ε₂.", "From 0.61 eV to 1.06 eV the crystal is hyperbolic: ε₁ is negative for one polarisation and positive for another, and in both larger in size than ε₂. The loss matters least at 0.84 eV, where ε is −20 + 9.3i along b and 7.6 + 1.7i perpendicular to the ab plane. Its lower end is set by the negative ε₁, and just beyond it ε is −42 + 42i along b. Its upper end is set by the negative ε₁, and just beyond it ε is −4.8 + 5.1i along b."]}, "run_times": {"this_property": ["r²SCAN+rVV10 single point with independent-particle optics (8 atoms, 240 k-points, 120-point k-mesh for the optics, 141 bands, k·p interpolation between the k-points): 40 s on 16 vCPUs (AMD EPYC)."]}}